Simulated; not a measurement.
{"formula": "C7H8O4", "space_group": "P2_1/c", "property": "relaxed structure and formation energy", "method": {"name": "r²SCAN+rVV10", "program": "dft", "known_error": "On molecular and organic crystals with hydrogen in our tests, none with a Hubbard U, it put 14 formation energies 0.1 eV per atom below their measured enthalpies, and made volumes 5% too small, on average. Its competing phases and elements may have used any of our builds. Put on one zero, their energies agreed within 0.13 meV per atom in nine of ten, but about one magnetic run in fifty ended in another state."}, "notes": ["A learned potential took the relaxation's first steps, and DFT finished it. No distortion of lower symmetry was looked for, except any that an order of spins or orbitals brings, so the crystal may be unstable against one.", "The hull is built from a list of measured and predicted phases of these elements, in the same method. Most of those were relaxed by a learned potential and then loosely by DFT, which in a few left the potential's cell as it was.", "The formation energy leaves out zero-point energy, which matters with so much hydrogen.", "The cohesive energy is relative to free atoms, and not to free molecules.", "An organic compound can lie far above the hull and still keep, since its bonds change only over high barriers.", "The groups are judged by their atoms' distances, and leave out bonds to metals.", "A label such as C1 counts that element's sites, in the structure's order.", "The formation energy is relative to graphite, H₂ molecules and O₂ molecules.", "Our list of phases has no other structure of this formula, so none was compared.", "In a crystal of molecules, the gap in r²SCAN+rVV10 was typically 35 to 45% narrower than by G₀W₀ in our tests."], "structure": {"cell": {"a": 9.347, "b": 6.335, "c": 11.26, "beta": 95.21}, "sites": [["C", "4e", 0.0351, 0.0342, 0.3487], ["C", "4e", 0.1933, 0.0587, 0.3466], ["C", "4e", 0.2199, 0.2299, 0.9028], ["C", "4e", 0.2531, 0.032, 0.2231], ["C", "4e", 0.2758, 0.6106, 0.9288], ["C", "4e", 0.3584, 0.6538, 0.7374], ["C", "4e", 0.4136, 0.6455, 0.869], ["H", "4e", 0.1662, 0.0097, 0.1533], ["H", "4e", 0.2119, 0.7552, 0.9245], ["H", "4e", 0.2904, 0.5598, 0.0216], ["H", "4e", 0.3089, 0.1777, 0.2035], ["H", "4e", 0.3009, 0.6973, 0.2194], ["H", "4e", 0.4427, 0.6416, 0.6767], ["H", "4e", 0.4689, 0.712, 0.4024], ["H", "4e", 0.4857, 0.5105, 0.8857], ["O", "4e", 0.0179, 0.6919, 0.0841], ["O", "4e", 0.0475, 0.0971, 0.6925], ["O", "4e", 0.0982, 0.1599, 0.95], ["O", "4e", 0.3261, 0.1239, 0.9167]], "relaxed_in": "r²SCAN+rVV10", "before_relaxation": {"source": "a measured one from the Crystallography Open Database", "space_group": "P2_1/c", "cell": {"a": 9.448, "b": 6.465, "c": 11.59, "beta": 95.28}, "sites": [["C", "4e", 0.0366, 0.0396, 0.3479], ["C", "4e", 0.1932, 0.0617, 0.3461], ["C", "4e", 0.2209, 0.2326, 0.9024], ["C", "4e", 0.2506, 0.04, 0.2253], ["C", "4e", 0.2734, 0.6089, 0.923], ["C", "4e", 0.3534, 0.644, 0.736], ["C", "4e", 0.4093, 0.6444, 0.8634], ["H", "4e", 0.1718, 0.0135, 0.1647], ["H", "4e", 0.2163, 0.7372, 0.9239], ["H", "4e", 0.2956, 0.5598, 0.0035], ["H", "4e", 0.3008, 0.1676, 0.2051], ["H", "4e", 0.3033, 0.7251, 0.2145], ["H", "4e", 0.4318, 0.6249, 0.6859], ["H", "4e", 0.454, 0.7215, 0.3865], ["H", "4e", 0.4789, 0.5318, 0.8811], ["O", "4e", 0.0154, 0.6923, 0.0845], ["O", "4e", 0.0463, 0.0856, 0.6941], ["O", "4e", 0.1015, 0.1637, 0.95], ["O", "4e", 0.3265, 0.131, 0.9162]]}}, "values": {"formation_energy_eV_per_atom": -0.339, "energy_above_hull_meV_per_atom": 335, "cohesive_energy_eV_per_atom": 4.76, "band_gap_eV": 4.75, "gap_is_direct": false, "least_direct_gap_eV": 4.79, "density_g_per_cm3": 1.56, "volume_Å3_per_atom": 8.74, "magnetic_order": "none", "covalent_groups_of_non_metals_per_formula_unit": {"C7H8O4": 1}, "dimensions_of_bonding": 0, "is_polar": false, "nearest_neighbours_Å": {"C–H": 1.09, "C–O": 1.2, "C–C": 1.49}, "neighbours": {"C1 and C3": "2 O (1 at 1.20 and 1 at 1.37 Å) and 1 C at 1.49 Å", "C2": "4 C (2 at 1.49, 1 at 1.55 and 1 at 1.57 Å)", "C4, C5, C6 and C7": "2 H at 1.09 to 1.10 Å (108 to 109° apart) and 2 C at 1.52 to 1.57 Å (C–C–C 102 to 106°)", "H1, H2, H3, H4, H5, H6, H7 and H8": "1 C at 1.09 to 1.10 Å", "O1 and O3": "1 C at 1.37 Å and 1 O at 1.46 Å (C–O–O 108°)", "O2 and O4": "1 C at 1.20 Å"}, "lowest_mixture_of_other_formulas": [{"formula": "H2O", "space_group": "R-3", "share_of_atoms": 0.632, "formation_energy_eV_per_atom": -1.067, "structure_is_from": "the Materials Project"}, {"formula": "C", "share_of_atoms": 0.368}], "energy_above_that_mixture_meV_per_atom": 335}, "measured": ["Measured at 150 K: a = 9.448 Å, b = 6.465 Å, c = 11.590 Å and β = 95.28° (Journal of the American Chemical Society, 2010; COD 4103314). The relaxed volume is 5.8% smaller. In the measured cell, the relaxed fractional coordinates put every atom but H within 0.08 Å of its measured place, and every H within 0.23 Å. A measured place of H is often rough, above all where it was found with X-rays, which hardly see H and put it too near the atom that it is bonded to."], "notes_on_the_results": {"notes": ["Its volume ends 6% smaller than in the measured structure from which it began. The calculation leaves out thermal and zero-point expansion.", "The strongest bonds, judged by their lengths, form separate C₇H₈O₄ groups, and the shortest contact between those is H–H at 2.30 Å. Between atoms other than H it is C–O at 2.87 Å.", "No moments survive from a start with parallel spins.", "The band gap is indirect, from the zone-boundary point k = (0, 0.5, 0) to the zone-boundary point k = (0.5, 0, 0). The least direct gap lies at a point near k = (0.33, 0.47, 0). Here k is in the reciprocal axes of the conventional cell."]}, "run_times": {"relaxation_and_ground_state": ["The learned potential PET-MAD, first guess at the structure, which DFT may not use (76 atoms): 38 s on 4 vCPUs (AMD EPYC).", "r²SCAN+rVV10 single point (76 atoms, 18 k-points, spin-polarised): 15 s on 16 vCPUs (AMD EPYC).", "r²SCAN+rVV10 relaxation, 2 runs (76 atoms): 20 s (60 k-points, 2 steps) and 32 s (18 k-points, 11 steps) on 16 vCPUs (AMD EPYC).", "r²SCAN+rVV10 single point with band energies, 3 runs (76 atoms, 18 k-points): from 10 s (bands at 9 k-points) to 28 s (bands at 67 k-points) on 16 vCPUs (AMD EPYC), summing to 61 s.", "Together these used 37 vCPU-minutes."]}}